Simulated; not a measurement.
{"formula": "SnTeSe4", "space_group": "C2/m", "property": "refractive index and optical absorption", "method": {"name": "r²SCAN+rVV10 by independent particles, moved to HSE06's gap, without excitons, local fields, phonons or spin–orbit coupling", "program": "dft", "known_error": "In our tests on 54 crystals with direct gaps over 1.2 eV, it missed the refractive index measured below the gap by 3% on average, while Abbe numbers were about a quarter too high, and absorption near the edge was often only half the measured."}, "notes": ["Local fields would lower the index and the absorption most for light polarised perpendicular to its layers. In our tests on four layered semiconductors, that index less the one within the layers was 0.2 to 0.6 too high, so a large birefringence may be half the real one, and a small one many times too small or of the wrong sign. If p, d or f levels of Te form a band edge, spin–orbit coupling mixes them, which can shrink the spread between polarisations.", "Coordinates of k are in the reciprocal axes of the conventional cell."], "caution": "Some of these results are doubtful; see the notes after them.", "structure": {"cell": {"a": 12.688, "b": 3.883, "c": 6.71, "beta": 100.12}, "sites": [["Sn", "2a", 0, 0, 0], ["Te", "2d", 0, 0.5, 0.5], ["Se", "4i", 0.1316, 0, 0.3676], ["Se", "4i", 0.3716, 0, 0.114]], "relaxed_in": "r²SCAN+rVV10", "starting_structure": "a calculated one from the Open Quantum Materials Database"}, "values": {"refractive_index_at_long_wavelengths": 3.9, "electronic_permittivity": 15.2, "refractive_index_at_589_nm": 4.04, "refractive_index_at_589_nm_by_polarisation": {"at 21° from a": 4.04, "at 11° from c": 3.97, "along b": 4.16}, "birefringence_at_long_wavelengths": 0.437, "birefringence_at_589_nm": 0.193, "abbe_number": null, "onset_of_direct_absorption_at_1_per_μm_eV": 1.34, "onset_above_band_gap_eV": 0.86, "onset_of_direct_absorption_at_10_per_μm_eV": 1.6, "direct_absorption_at_589_nm_per_μm": 29, "efficiency_of_an_ideal_solar_cell_0.5_μm_thick_by_direct_absorption_percent": 6.7}, "ground_state": {"method": "r²SCAN+rVV10", "program": "dft", "energy_above_hull_meV_per_atom": 15, "magnetic_order": "none"}, "notes_on_the_results": {"notes": ["Every transition is moved up by 0.30 eV, which makes the least direct gap 1.34 eV, as in HSE06. The band gap in HSE06 is 0.48 eV, and without phonons nothing is absorbed between the two.", "The transition across r²SCAN+rVV10's least direct gap, at a point near k = (0.56, 0, −0.52), is allowed: its Kane energy 2|p|²/m is 1.39 eV, as a mean over polarisations.", "Some polarisation reaches 1 per μm at 1.34 eV, and at 1.63 eV all of them do, a spread of 0.29 eV. The first polarisation lies at 4° from c and the last nearly perpendicular to the bc plane, 88° apart.", "Up to 8 eV, the mean ε₂, smoothed, has peaks of 15 at 1.8 eV, 24 at 3.6 eV and 8.4 at 6.4 eV.", "Light of 589 nm lies above the direct gap, so the index there is the real part of a complex one, which we haven't tested and which can change fast with the wavelength. The mean index rises by 0.2767 from 656 to 486 nm, for an Abbe number of 11.0, which doesn't count, since the crystal absorbs at or near those wavelengths.", "Sunlight (AM1.5G) offers 66.8 mA/cm² above the band gap of 0.48 eV, of which a film 500 nm thick on a mirror, with no reflection at its front, absorbs 35.0 by direct transitions. With only the radiative loss of a perfect absorber with that gap, a film's efficiency would be 6.7%. With so indirect a gap a real film also absorbs with a phonon's help, as silicon does, and could be far more efficient.", "Spin–orbit coupling, which is left out, narrows the least direct gap by 0.07 eV, and may move the onsets by as much.", "The onsets share the error of HSE06's gap. In our tests on 27 semiconductors to which it gave under 1 eV, HSE06 missed the measured gap by 0.2 eV on average.", "The remaining notes are on the crystal's structure and ground state.", "The crystal's relaxation began in space group P-1 with 6 atoms in the primitive cell, and ended within 0.03 Å of the higher symmetry of space group C2/m.", "In r²SCAN+rVV10, a gap as narrow as this crystal's is often half the real one, or less."]}, "run_times": {"this_property": ["HSE06 single point with band energies (6 atoms, 96 k-points, bands at 10 k-points): 28 s on 16 vCPUs (AMD EPYC).", "r²SCAN+rVV10 single point with independent-particle optics, 2 runs (6 atoms, 216 k-points): 46 s (1 k-point for the optics, 10 empty bands) and 21 min (30 empty bands) on 4 vCPUs (AMD EPYC).", "Together these used 93 vCPU-minutes."]}}